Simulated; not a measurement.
{"formula": "Mn2IrO6", "space_group": "Pnnm", "property": "band gap", "method": {"name": "HSE06, without phonons or spin–orbit coupling", "program": "dft", "known_error": "In our tests on 44 magnetic insulators of 3d metals, HSE06 missed the measured gap, mostly an edge of absorption, by 0.7 eV on average, and was usually too wide."}, "notes": ["The least direct gap is taken within one spin.", "HSE06's band edges were sought on its k-mesh, at points where the ground state's bands lie at or near their edges, and where its own levels pointed to a narrower gap. So a place that symmetry doesn't fix is usually taken from those bands, and is only rough.", "HSE06 with spin–orbit coupling isn't set up here for magnets.", "Spin–orbit coupling, which is left out, may change this gap.", "An atomic sphere holds only a third to three quarters of a 4d or 5d ion's spin.", "Coordinates of k are in the reciprocal axes of the conventional cell.", "The remaining notes are on the crystal's structure and ground state.", "The magnetic orders were compared without spin–orbit coupling, which is strong on Ir, and can change which is lowest.", "r²SCAN+U can choose the wrong magnetic order, or give one to a crystal that really has none."], "caution": "Some of these results are doubtful; see the notes after them.", "structure": {"cell": {"a": 4.366, "b": 5.07, "c": 8.321}, "sites": [["Mn", "4e", 0, 0, 0.1806], ["Ir", "2c", 0, 0.5, 0], ["O", "4g", 0.2152, 0.1535, 0], ["O", "8h", 0.2367, 0.6783, 0.1674]], "relaxed_in": "r²SCAN+U (U = 1.7 eV on Mn)", "starting_structure": "a calculated one from the Alexandria database"}, "values": {"band_gap_eV": 0.7, "gap_type": "indirect", "valence_top_at": "Γ", "conduction_bottom_at": "near k = (0, 0.14, 0)", "least_direct_gap_eV": 0.73, "least_direct_gap_at": "Γ", "band_gap_with_spin_orbit_eV": null, "sizes_of_the_largest_moments_within_atomic_spheres_μB": {"Mn": 2.86, "Ir": 0.54, "O": 0.17}}, "ground_state": {"method": "r²SCAN+U", "program": "dft", "energy_above_hull_meV_per_atom": 74, "band_gap_eV": 0.0, "band_gap_with_spin_orbit_eV": 0.0, "magnetic_order": "ferrimagnetic"}, "notes_on_the_results": {"notes": ["At their nearest, the two edges' k-points lie 0.17 Å⁻¹ apart.", "Both edges belong to the majority spin.", "HSE06 can hold up moments and open a false gap in a compound of a 4d or 5d metal that is really a metal, as many ruthenates and molybdates are.", "The structure was relaxed as a metal's, since r²SCAN+U leaves it no gap.", "The remaining notes are on the crystal's structure and ground state.", "The gap depends on the magnetic order: on the k-points of the final runs in r²SCAN+U, an order with opposed spins at +10.8 meV per Mn or Ir atom has a gap of about 0.5 eV, where the given order has none.", "The crystal comes out as a metal with its U, which suits insulators: a U favours moments, and an order of charges or orbitals that would open a gap can be missed.", "Spin–orbit coupling takes the ground state's density of states at the Fermi level from 0.04 to 0.16 per eV per atom."]}, "run_times": {"this_property": ["HSE06 single point with band energies, 3 runs (18 atoms, 72 k-points, spin-polarised): from 43 s (bands at 4 k-points) to 4.2 min (bands at 15 k-points) on 16 vCPUs, summing to 7.5 min.", "PBEsol+U single point, 7 runs (18 atoms, 18 k-points, spin-polarised): 18 to 27 s each on 4 vCPUs (Intel Xeon), summing to 2.7 min.", "PBEsol+U search for the lowest filling of the orbitals (18 atoms, 18 k-points, spin-polarised, light settings): 20 s on 4 vCPUs (Intel Xeon).", "Together these used 2.2 vCPU-hours."]}}